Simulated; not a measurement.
{"formula": "TaAu2Zn", "space_group": "P4/mmm", "property": "relaxed structure and formation energy", "method": {"name": "r²SCAN", "program": "our DFT code", "known_error": "On alloys and other crystals with few anions or none in our tests, it missed measured formation enthalpies by 0.05 eV per atom and volumes by 1.5% on average. Its competing phases and elements may have used any of our builds. Put on one zero, their energies agreed within 0.13 meV per atom in nine of ten, but about one magnetic run in fifty ended in another state."}, "notes": ["A learned potential took the relaxation's first steps, and DFT finished it. No distortion of lower symmetry was looked for, except any that an order of spins or orbitals brings, so the crystal may be unstable against one.", "The values with spin–orbit coupling rest on a further run, with no atom moved. All the others leave it out. In our tests on six compounds, our DFT code and VASP differed by 0.01 eV per atom on average in the coupling's effect on the formation energy.", "The hull is built from a list of measured and predicted phases of these elements, in the same method. Most of those were relaxed by a learned potential and then loosely by DFT, which in a few left the potential's cell as it was.", "In our tests the cohesive energies of 22 transition metals missed by 0.4 eV per atom on average, and a compound carries its elements' errors in proportion.", "The states at the Fermi level are averaged over about 0.1 eV.", "The formation energy is relative to bcc Ta, fcc Au and hcp Zn.", "Our list of phases has no other structure of this formula, so none was compared."], "structure": {"cell": {"a": 2.955, "c": 7.548}, "sites": [["Ta", "1a", 0, 0, 0], ["Au", "2h", 0.5, 0.5, 0.2622], ["Zn", "1b", 0, 0, 0.5]], "relaxed_in": "r²SCAN", "before_relaxation": {"source": "a calculated one from the Alexandria database", "space_group": "P4/mmm", "cell": {"a": 2.973, "c": 7.699}, "sites": [["Ta", "1a", 0, 0, 0], ["Au", "2h", 0.5, 0.5, 0.2584], ["Zn", "1b", 0, 0, 0.5]]}}, "values": {"formation_energy_eV_per_atom": -0.135, "energy_above_hull_meV_per_atom": 58, "cohesive_energy_eV_per_atom": 4.2, "band_gap_eV": 0.0, "states_at_fermi_level_per_eV_per_atom": 0.62, "unenhanced_sommerfeld_coefficient_mJ_per_K2_per_mol_of_atoms": 1.47, "density_g_per_cm3": 16.13, "volume_Å3_per_atom": 16.48, "magnetic_order": "none", "formation_energy_with_spin_orbit_eV_per_atom": -0.156, "band_gap_with_spin_orbit_eV": 0.0, "states_at_fermi_level_with_spin_orbit_per_eV_per_atom": 0.62, "dimensions_of_bonding": 3, "is_polar": false, "nearest_neighbours_Å": {"Au–Zn": 2.75, "Ta–Au": 2.88}, "neighbours": {"Ta": "8 Au at 2.88 Å and 4 Ta at 2.96 Å [cuboctahedron]", "Au": "4 Zn at 2.75 Å, 4 Ta at 2.88 Å and 4 Au at 2.96 Å [cuboctahedron]", "Zn": "8 Au at 2.75 Å and 4 Zn at 2.96 Å [cuboctahedron]"}, "shortest_distances_of_other_pairs_Å": {"Ta–Zn": 3.77}, "lowest_mixture_of_other_formulas": [{"formula": "Ta3Au2", "space_group": "I4/mmm", "share_of_atoms": 0.417, "formation_energy_eV_per_atom": -0.172, "structure_is_by_analogy": true}, {"formula": "Au5Zn3", "space_group": "Ibam", "share_of_atoms": 0.333, "formation_energy_eV_per_atom": -0.192, "structure_is_from": "the Materials Project"}, {"formula": "AuZn", "space_group": "P2_13", "share_of_atoms": 0.25, "formation_energy_eV_per_atom": -0.232, "structure_is_by_analogy": true}], "energy_above_that_mixture_meV_per_atom": 58}, "notes_on_the_results": {"notes": ["The AuZn in the mixture lies 10 meV per atom below a measured form, which is in space group Pm-3m (COD 1510322).", "No lower state came from starting with parallel or opposed spins."]}, "run_times": {"relaxation_and_ground_state": ["The learned potential PET-MAD, first guess at the structure, which DFT may not use (4 atoms): 9 s on 4 vCPUs (Intel Xeon).", "Our DFT code, r²SCAN single point, 10 runs: from 6 s (4 atoms, 128 k-points, spin-polarised) to 20 s (8 atoms, 288 k-points, spin-polarised, light settings) on 4 vCPUs (AMD EPYC), summing to 1.8 min.", "Our DFT code, r²SCAN relaxation (4 atoms, 588 k-points, 6 steps): 13 s on 4 vCPUs (AMD EPYC).", "Our DFT code, r²SCAN relaxation (4 atoms, 3,072 k-points, 9 steps): 16 s on 16 vCPUs (AMD EPYC).", "Our DFT code, r²SCAN single point with band energies (4 atoms, 726 k-points, bands at 286 k-points): 11 s on 4 vCPUs (AMD EPYC).", "Our DFT code, r²SCAN single point with density of states (4 atoms, 2,000 k-points): 15 s on 4 vCPUs (AMD EPYC).", "Our DFT code, r²SCAN+SOC single point with density of states (4 atoms, 2,000 k-points): 15 s on 16 vCPUs (AMD EPYC).", "Together these used 18 vCPU-minutes."]}}